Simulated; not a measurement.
{"film": "amorphous Si₄O₅N₂", "guest": "W", "method": "Plane-wave PAW DFT in our DFT code, at Γ, in fixed periodic cells with one added atom of the guest. Many starts were proposed by a learned potential, and r²SCAN found every structure here, with a cutoff of 330 eV, coarse grids and a held total spin. Energies are single points at those structures, with a free spin and the program's search for lower electronic states, in r²SCAN, r²SCAN+rVV10 and PBEsol at 570 eV, and in HSE06 and DD-PBE0 at 510 eV. (The cutoffs are smooth, and the program's warnings quote their upper ends, 10% higher.) Another method may prefer another site, spin or path than r²SCAN's. DD-PBE0 is PBE0 with 1/ε∞ of exact exchange, here 0.39. A full shell with a wide gap was tested for a magnetic state only in r²SCAN. There is no spin–orbit coupling, and no thermal or zero-point term. A cell's highest filled and lowest empty Kohn–Sham levels are given where they lie at the guest, shifted for its images, which can put them outside the gap.", "cells": "The film is modelled by 6 periodic cells, with no surface, which were chosen from 32 for a low energy, a wide gap and few dangling bonds. First learned NEP potentials quenched them from the melt at a median rate of about 4 K/ps and a chosen density, with springs against gas molecules, and the learned PET-MAD-S 1.6 annealed those. r²SCAN, in an earlier build of our DFT code, then aged each by keeping whichever of over 100 local disturbances lowered it, and r²SCAN+rVV10 relaxed it to zero stress. This record uses 2 of them.", "check_against_measurements": "We found no measured energy of solution or charge level to check these against. Ten ions' bonds in silica, two silicate glasses and As₂Se₃ were a mean of 3.7% from those in X-ray absorption, and mostly too long, which missed our mark of 3%. The measured ions have compensating charges nearby, which these lack, and six are in a glass of another composition.", "known_errors": "Cells scatter by a median 0.14 eV, and in 10 trials another seed's first search moved the stablest energy by a mean of 0.15 eV (each about 6% of a typical one), and at worst by 0.65 eV. In cells four times as large, 9 energies at charge +1 moved by a mean of 0.02 eV (about 1%), 16 at +2 by 0.10 eV (2%), and 10 at higher charges by 0.25 eV (5%), and at worst by 0.53 eV. About a tenth of charged sites have a potential that is centred away from the guest, and can be further off. VASP's r²SCAN, at the same structures, differed from 21 energies of solution by a mean of 0.04 eV (1.5%). A search twice as hard found a site over 0.1 eV lower for 16 of 81 charges, and ended that much higher for 3. Real films have rarer and deeper sites, and other defects, than a few small cells do, and their density may differ.", "film_alone": {"atoms_in_a_cell": {"N": 20, "O": 50, "Si": 40}, "density_g_per_cm3": 2.5, "r²SCAN_permittivity_at_Γ_as_a_median_of_three_cells": {"static": 4.71, "optical": 2.55}, "gap_at_Γ_eV": {"r²SCAN": 4.7, "r²SCAN+rVV10": 4.6, "PBEsol": 4.09, "HSE06": 5.65, "DD-PBE0": 7.7}}, "definitions": "An energy of solution is that of moving one atom from its own crystal (bcc W, relaxed in each semilocal method on a dense mesh), or from the vacuum, to the lowest site found in a cell. Any electrons go to or from the middle of that method's gap. A real contact sets another Fermi level, and each eV higher adds the charge × 1 eV, so a negative energy needn't mean that the metal dissolves. A charge is the whole cell's, and needn't be the guest's oxidation state. Its images are corrected by Kumagai and Oba's scheme. Charges from 0 to +3 were tried. A learned potential relaxed over 100 starts in a cell, in its voids and its bonds, and at each charge r²SCAN relaxed the lowest few and some others. The guest replaces no atom, so a slow reaction with the film could end lower. A charge has values only if r²SCAN leaves no loose electron, hole or spin in the film in at least half of the cells, though the film's own bonds may take up or give a pair of electrons. A level under 0 or over the gap lies in a band. Two of the film's atoms count as bonded up to 0.33 Å over their covalent radii's sum, unless both are Si, Ge, B or P and they share two or more N, O or C neighbours. A bond is listed as broken or made only if their distance also changes by over 0.5 Å, and a metal's contacts with metals, Si or Ge aren't listed.", "stablest_charge_at_mid-gap": {"r²SCAN": "0", "r²SCAN+rVV10": "0", "PBEsol": "0", "HSE06": "0", "DD-PBE0": "0"}, "its_mean_energy_of_solution_eV": {"from_its_crystal": {"r²SCAN": 4.1, "r²SCAN+rVV10": 4.1, "PBEsol": 4.67}, "from_the_free_atom": {"r²SCAN": -3.82, "r²SCAN+rVV10": -4.26, "PBEsol": -4.47, "HSE06": -3.51, "DD-PBE0": -3.42}}, "references'_moments_μB": {"the_free_atom": 6.0}, "mean_charge_levels_over_the_valence_edge_eV": {"r²SCAN": {"+3/+2": -0.01, "+2/+1": 1.0, "+1/0": 1.83}, "r²SCAN+rVV10": {"+3/+2": 0.0, "+2/+1": 1.01, "+1/0": 1.85}, "PBEsol": {"+3/+2": 0.06, "+2/+1": 0.74, "+1/0": 1.62}, "HSE06": {"+3/+2": 0.61, "+2/+1": 1.62, "+1/0": 2.46}, "DD-PBE0": {"+3/+2": 1.61, "+2/+1": 2.82, "+1/0": 3.54}}, "methods_agree_on": {"the_stablest_charge": true, "the_sign_from_its_crystal": true, "the_sign_from_the_free_atom": true}, "by_charge": {"0": {"mean_from_its_crystal_eV": {"r²SCAN": 4.1, "r²SCAN+rVV10": 4.1, "PBEsol": 4.67}, "mean_from_the_free_atom_eV": {"r²SCAN": -3.82, "r²SCAN+rVV10": -4.26, "PBEsol": -4.47, "HSE06": -3.51, "DD-PBE0": -3.42}, "r²SCAN_lowest_sites": {"cell 1": {"from_its_crystal_eV": 4.93, "film's_bonds_changed": {"broken": {"Si–N": 1}}, "neighbours_Å": "N 2.04, Si 2.42, N 2.48", "guest's_Bader_charge_e": 0.75, "cell's_moment_μB": 4.0, "guest's_Hirshfeld_moment_μB": 3.36, "highest_filled_level": {"over_the_film's_valence_edge_eV": 2.57, "share_on_the_guest": 0.65}, "lowest_empty_level": {"over_the_film's_valence_edge_eV": 4.46, "share_on_the_guest": 0.57}, "atoms_within_3.6_Å_of_the_guest_xyz": "N -0.79 0.45 1.82; Si -1.75 -1.66 0.19; N 0.12 -0.64 -2.40; Si -2.50 0.26 1.94; O -3.02 -0.68 0.70; Si -0.63 0.75 -3.24; O 2.81 -1.15 -1.53; Si 1.61 -1.64 -2.52; N -1.99 -2.41 -1.36; Si -0.77 -2.20 -2.50; N -1.12 2.21 -2.37; Si -0.75 -0.07 3.45"}, "cell 2": {"from_its_crystal_eV": 3.27, "film's_bonds_changed": {"broken": {"Si–N": 1, "Si–O": 2}, "made": {"Si–O": 1}}, "neighbours_Å": "O 1.91, N 2.04, O 2.39, Si 2.49, Si 2.62", "guest's_Bader_charge_e": 1.33, "cell's_moment_μB": 2.0, "guest's_Hirshfeld_moment_μB": 1.65, "highest_filled_level": {"over_the_film's_valence_edge_eV": 1.23, "share_on_the_guest": 0.62}, "lowest_empty_level": {"over_the_film's_valence_edge_eV": 2.69, "share_on_the_guest": 0.65}, "atoms_within_3.6_Å_of_the_guest_xyz": "O -1.77 -0.48 0.54; N 0.40 1.56 -1.26; O 2.02 1.07 0.71; Si -1.53 -1.36 -1.41; Si 0.92 -2.21 1.06; Si 1.67 2.28 -0.36; O -0.41 -0.09 3.11; O -1.22 -2.82 -0.65; O -0.29 -2.46 2.16; Si -2.98 -0.16 1.53; O -0.24 2.34 2.52; Si -0.37 2.29 -2.63; O -1.48 3.21 0.39"}}}, "+1": {"mean_from_its_crystal_eV": {"r²SCAN": 4.62, "r²SCAN+rVV10": 4.54, "PBEsol": 5.1}, "mean_from_the_free_atom_eV": {"r²SCAN": -3.31, "r²SCAN+rVV10": -3.81, "PBEsol": -4.04, "HSE06": -3.14, "DD-PBE0": -3.11}, "r²SCAN_lowest_sites": {"cell 1": {"from_its_crystal_eV": 5.08, "charge_correction_in_that_eV": 0.37, "film's_bonds_changed": {"broken": {"Si–N": 1}}, "neighbours_Å": "N 1.95, N 2.42, Si 2.48, N 2.66", "guest's_Bader_charge_e": 1.12, "cell's_moment_μB": 3.0, "guest's_Hirshfeld_moment_μB": 2.63, "highest_filled_level": {"over_the_film's_valence_edge_eV": 0.76, "share_on_the_guest": 0.7}, "lowest_empty_level": {"over_the_film's_valence_edge_eV": 2.59, "share_on_the_guest": 0.6}, "atoms_within_3.6_Å_of_the_guest_xyz": "N -0.47 -0.02 1.89; N 0.51 -1.02 -2.13; Si -1.38 -2.02 0.36; N -0.58 1.69 -1.97; O -2.16 2.08 0.06; Si -0.20 0.32 -3.06; O -2.71 -1.15 0.91; Si -2.22 -0.23 2.16; Si -2.29 1.98 -1.56; N -1.55 -2.82 -1.15; Si -0.33 -2.62 -2.29"}, "cell 2": {"from_its_crystal_eV": 4.15, "charge_correction_in_that_eV": 0.33, "film's_bonds_changed": {"broken": {"Si–N": 1}}, "neighbours_Å": "N 1.99, O 2.33, O 2.34, Si 2.52, O 2.77", "guest's_Bader_charge_e": 1.24, "cell's_moment_μB": 3.0, "guest's_Hirshfeld_moment_μB": 2.59, "highest_filled_level": {"over_the_film's_valence_edge_eV": -0.03, "share_on_the_guest": 0.71}, "lowest_empty_level": {"over_the_film's_valence_edge_eV": 1.98, "share_on_the_guest": 0.6}, "atoms_within_3.6_Å_of_the_guest_xyz": "N -1.76 0.74 -0.56; O 1.84 -0.42 1.38; O 1.58 -1.60 -0.66; Si 0.66 2.25 0.91; O -1.17 -2.37 0.85; Si -3.07 -0.45 -0.41; Si 2.81 -1.48 0.49; N -0.02 -1.58 -2.83; O 1.19 1.86 2.42; Si -1.96 2.11 -1.64; Si 1.59 -1.95 -2.31; O 1.84 2.90 0.03; O -0.55 2.39 -2.41; O -3.19 -0.81 1.17; Si 2.16 0.63 2.68"}}}, "+2": {"mean_from_its_crystal_eV": {"r²SCAN": 5.97, "r²SCAN+rVV10": 5.84, "PBEsol": 6.41}, "mean_from_the_free_atom_eV": {"r²SCAN": -1.96, "r²SCAN+rVV10": -2.52, "PBEsol": -2.74, "HSE06": -1.94, "DD-PBE0": -2.07}, "r²SCAN_lowest_sites": {"cell 1": {"from_its_crystal_eV": 6.23, "charge_correction_in_that_eV": 1.3, "film's_bonds_changed": {"broken": {"Si–N": 1}, "made": {"Si–O": 1}}, "neighbours_Å": "N 2.02, O 2.15, N 2.34", "guest's_Bader_charge_e": 1.33, "cell's_moment_μB": 4.0, "guest's_Hirshfeld_moment_μB": 3.31, "highest_filled_level": {"over_the_film's_valence_edge_eV": 0.21, "share_on_the_guest": 0.7}, "lowest_empty_level": {"over_the_film's_valence_edge_eV": 2.39, "share_on_the_guest": 0.54}, "atoms_within_3.6_Å_of_the_guest_xyz": "N 0.05 -1.61 1.22; O -1.67 1.35 0.00; N -0.17 1.16 -2.02; Si -1.88 1.42 -1.69; N 0.97 -1.70 -2.18; Si 0.28 -0.34 -2.96; Si -1.05 -2.79 0.63; O 0.71 0.15 2.99; Si 0.15 -1.36 2.93; Si -2.99 1.31 1.02; O -2.52 -2.08 1.01; O -2.81 0.13 -2.00; O -2.73 0.32 2.24"}, "cell 2": {"from_its_crystal_eV": 5.7, "charge_correction_in_that_eV": 1.29, "film's_bonds_changed": {"broken": {"Si–N": 1, "Si–O": 1}}, "neighbours_Å": "O 1.90, N 1.96, O 2.34, O 2.45, Si 2.53", "guest's_Bader_charge_e": 1.64, "cell's_moment_μB": 2.0, "guest's_Hirshfeld_moment_μB": 1.62, "highest_filled_level": {"over_the_film's_valence_edge_eV": -0.59, "share_on_the_guest": 0.64}, "lowest_empty_level": {"over_the_film's_valence_edge_eV": 0.92, "share_on_the_guest": 0.59}, "atoms_within_3.6_Å_of_the_guest_xyz": "O -0.60 -1.26 1.29; N -1.78 0.64 -0.51; O 1.59 -1.60 -0.60; O 1.94 -0.42 1.44; Si 0.68 2.21 1.04; Si -3.12 -0.54 -0.40; N -0.04 -1.64 -2.74; O -0.52 2.22 -2.27; Si -1.99 2.00 -1.61; Si 2.84 -1.51 0.55; O 1.22 1.81 2.51; O 1.81 2.83 0.08; Si 1.58 -2.00 -2.24; Si -0.34 -2.47 2.31; O -3.24 -1.05 1.14; Si 2.22 0.58 2.76"}}}, "+3": {"mean_from_its_crystal_eV": {"r²SCAN": 8.33, "r²SCAN+rVV10": 8.14, "PBEsol": 8.39}, "mean_from_the_free_atom_eV": {"r²SCAN": 0.4, "r²SCAN+rVV10": -0.21, "PBEsol": -0.76, "HSE06": 0.28, "DD-PBE0": 0.16}, "r²SCAN_lowest_sites": {"cell 1": {"from_its_crystal_eV": 8.18, "charge_correction_in_that_eV": 2.83, "film's_bonds_changed": {"broken": {"Si–N": 1}, "made": {"Si–O": 1}}, "neighbours_Å": "N 1.93, N 2.13, N 2.32", "guest's_Bader_charge_e": 1.71, "cell's_moment_μB": 3.0, "guest's_Hirshfeld_moment_μB": 2.64, "highest_filled_level": {"over_the_film's_valence_edge_eV": -1.62, "share_on_the_guest": 0.69}, "lowest_empty_level": {"over_the_film's_valence_edge_eV": 0.08, "share_on_the_guest": 0.61}, "atoms_within_3.6_Å_of_the_guest_xyz": "N -0.56 -1.17 1.43; N 0.32 -1.18 -1.75; N -0.72 1.46 -1.65; Si -0.40 0.10 -2.78; O -2.27 1.74 0.40; Si -1.72 -2.38 0.92; Si -2.45 1.77 -1.24; O 0.11 0.59 3.22; Si -0.50 -0.90 3.22; N -1.71 -2.88 -0.72; Si -0.50 -2.81 -1.90; Si 1.90 -2.21 -2.00; O 3.02 -1.53 -1.06"}, "cell 2": {"from_its_crystal_eV": 8.47, "charge_correction_in_that_eV": 2.82, "film's_bonds_changed": {"broken": {"Si–N": 2, "Si–O": 1}, "made": {"Si–O": 2}}, "neighbours_Å": "N 1.90, N 1.91, N 2.06, O 2.47, O 2.76", "guest's_Bader_charge_e": 1.66, "cell's_moment_μB": 1.0, "guest's_Hirshfeld_moment_μB": 0.75, "highest_filled_level": {"over_the_film's_valence_edge_eV": -1.51, "share_on_the_guest": 0.61}, "lowest_empty_level": {"over_the_film's_valence_edge_eV": -0.32, "share_on_the_guest": 0.59}, "atoms_within_3.6_Å_of_the_guest_xyz": "N -1.81 0.21 0.51; N 1.35 -1.18 0.67; N 0.21 1.81 -0.95; O 1.31 -0.09 -2.09; Si 1.47 2.14 0.47; Si 0.12 1.05 -2.47; Si 1.70 -0.19 2.15; O -1.45 0.49 -2.29; Si -2.55 0.17 -1.11; O 0.27 -0.24 2.94; Si 2.11 -2.32 -0.44; N 2.32 1.44 1.86; Si -0.53 3.35 -0.65; Si -2.94 0.46 1.88; O -1.13 -2.60 -2.08; O 1.27 -2.88 -1.70"}}}}, "doubts": ["Some of these results are doubtful; see the notes after them."], "notes_on_the_results": {"doubts": ["No lower charge than the stablest was tried."]}, "run_times": ["the guest's starting places, by geometry alone, 2 runs: 9 to 26 s each on 4 vCPUs (AMD EPYC 9755, Intel Xeon).", "relaxations with a learned potential, and not DFT, 16 runs (111 atoms): 8 to 25 s each on one shared H100.", "relaxations at each charge, in r²SCAN at the searches' cutoff, in our DFT code, 2 runs (111 atoms): 252 to 302 s each on one H100.", "single points in r²SCAN, then r²SCAN+rVV10, then PBEsol, with the search for lower states, in our DFT code, 10 runs (110 to 111 atoms): 59 to 344 s each on 8 vCPUs (AMD EPYC, AMD EPYC 9755, Intel Xeon 6975P-C).", "single points in HSE06, then DD-PBE0, with the search for lower states, in our DFT code, 2 runs (110 atoms): 13 s each on one H200.", "single points in HSE06, then DD-PBE0, with the search for lower states, in our DFT code, 8 runs (111 atoms): 33 to 55 s each on one H100.", "relaxations of the film with the guest taken out, in r²SCAN at the searches' cutoff, in our DFT code, 2 runs (110 atoms): 322 to 491 s each on 4 vCPUs (AMD EPYC 9755).", "single points in r²SCAN, with the search for lower states, in our DFT code (110 atoms): 91 s on 8 vCPUs (AMD EPYC 9755).", "the free atom in r²SCAN, in our DFT code (1 atoms): 44 s on 8 vCPUs (AMD EPYC).", "the free atom in r²SCAN+rVV10, in our DFT code (1 atoms): 45 s on 8 vCPUs (AMD EPYC).", "the free atom in PBEsol, in our DFT code (1 atoms): 18 s on 8 vCPUs (AMD EPYC).", "the free atom in HSE06, in our DFT code (1 atoms): 46 s on 8 vCPUs (AMD EPYC).", "the free atom in DD-PBE0, in our DFT code (1 atoms): 83 s on 8 vCPUs (AMD EPYC 9755).", "the guest's own crystal, relaxed in r²SCAN, in our DFT code (1 atoms): 10 s on 8 vCPUs (AMD EPYC).", "the guest's own crystal, relaxed in r²SCAN+rVV10, in our DFT code (1 atoms): 9 s on 8 vCPUs (AMD EPYC).", "the guest's own crystal, relaxed in PBEsol, in our DFT code (1 atoms): 8 s on 8 vCPUs (AMD EPYC)."]}